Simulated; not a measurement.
{"film": "amorphous InGaZnO₄", "defect": "an oxygen vacancy", "method": "Plane-wave PAW DFT in VASP 6.6.1, with the potentials In_d, Ga_d_GW, Zn, O and H, at 450 eV, in a periodic amorphous cell of about 72 metal atoms, made self-consistent at the one k-point (¼, ¼, ¼). Each run begins with a rough one in PBEsol, which in a charged cell gives a BRMIX warning, as it starts from neutral atoms. Every run is a single point at a structure that r²SCAN relaxed in our DFT code, in a cell that a learned potential had quenched. A defect's structure is a minimum from a search about one site. It needn't be the lowest there, nor its charge the stable one. The cell has one defect for about 100 O, and a uniform background cancels any charge. Its O are matched to the perfect film's by the least movement, which also names any vacant site, and a distance from the defect is from the nearest of that site and its H. r²SCAN and LAK are meta-GGAs, and HSE06 is a screened hybrid. A quadrupole coupling, as NMR sees it, is C_Q = eQV_zz/h, where V_zz is the largest principal value in size of the electric field gradient at the nucleus, with the atoms at rest and no spin. η is that tensor's asymmetry, from 0 to 1, and near 1 the sign of C_Q means little. Q is 2.85783 for ²H, −25.58 for ¹⁷O, 772 for ¹¹⁵In, 107 for ⁷¹Ga and 122 for ⁶⁷Zn, in mb (Pyykkö, Mol. Phys. 116, 1328, 2018), the last good to 8%. The cores are frozen, so their polarisation is left out. The atoms described are any H, any hydroxyl's O, the nearest metal to any H on metal and, where electrons are trapped, the nearby metal or pair of metals whose spheres gain most s electrons in r²SCAN. Beside an H, those must also match the metals that hold the electrons in our DFT code. If that leaves no O or no metal, the most changed one is added, which is that within 4 Å whose 1s level the defect moves most, up or down. In, Ga and Zn count as bonded to O within 2.65, 2.35 and 2.5 Å, and to H within 2.45, 2.2 and 2.25, and H to O within 1.3.", "film's_making": "The film is modelled by 8 cubic, periodic and stoichiometric cells of 168 atoms, with no surface and no hydrogen of their own. A learned potential cooled each from a melt, at 10 K/ps from 1,900 to 700 K, at no pressure. r²SCAN relaxed the cells to zero pressure, though a cube keeps a shear stress of about 1 GPa, and aged them: it put a vacancy (neutral, and +2) or a proton at each O, or a hydride beside each metal atom, relaxed, undid that and relaxed again, and kept any form that was over 0.04 eV lower with no O–O or metal–metal bond. A wider search can still find lower ones. A sputtered or ALD film isn't made so, and its structure may differ.", "known_errors": "Against PySCF's r²SCAN with all electrons in 11 small molecules, the gradients at In, Ga and Zn were on average 10 to 12% too small with the usual potentials, and 2 to 4% with semicore ones, which free the next s and p shells. With either they were about 4% too small at O, and 3% too large at H. In four cells of amorphous InGaZnO₄, semicore potentials raised In's by 10%, Ga's by 9% and Zn's by 4%. No value here is corrected for that. In five defects' cells with the usual potentials, a cutoff of 600 eV or four k-points moved an element's in r²SCAN by under 1% on average. No larger cell was tried, and no second code has repeated a film.", "lab_check": "Against seven measured couplings of Zn, Ga and O in crystalline oxides and hydroxides, r²SCAN's median miss was 20%, which misses our bar of 15%, LAK's 20% and HSE06's 18%. r²SCAN's were 20 to 26% too small at three Ga, 43% at the one Zn, and up to 17% too large at three O. With semicore potentials, which we tried afterwards, its median miss was 18%. We found none at In or H, or in a film.", "series": "Quadrupole couplings: oxygen vacancies in amorphous InGaZnO₄", "cell": {"name": "cell 7, site 126", "atoms_with_no_defect": "In24 Ga24 Zn24 O96", "side_Å": 12.85, "film's_density_g/cm³": 5.84}, "charge": "+2", "metals_about_the_vacant_site_in_the_perfect_film": "In3Ga", "atoms_within_4_Å_of_the_defect_or_described_below,_by_their_numbers_in_this_cell,_xyz_in_Å": "the vacant site: 0.00 0.00 0.00; O 118: -0.43 0.67 -1.69; O 94: 1.95 0.44 0.75; In 14: -1.25 -1.24 -1.35; Ga 40: 1.21 -1.08 1.54; O 127: -0.35 -0.44 2.32; In 17: 1.42 1.56 -1.13; O 107: -2.81 0.02 -0.37; In 15: -2.33 -0.14 1.66; O 122: 1.28 -2.56 0.41; O 130: -1.57 -2.53 0.35; O 90: 0.55 2.94 0.31; O 115: 0.38 -2.17 -2.22; O 151: -1.69 1.95 2.12; O 106: 2.99 0.31 -1.65; Zn 65: -0.13 1.25 3.31; Ga 43: -1.15 3.27 0.87; Ga 46: -0.38 1.21 -3.48; Ga 28: 2.80 1.52 1.95; Ga 33: -0.17 -3.73 0.35; Ga 44: -3.20 1.62 -1.21; O 79: -2.29 3.15 -0.63", "about_this_form": ["A wider search in r²SCAN has since found a lower form at this site and charge."], "nuclei": [{"nucleus": "¹⁷O of atom 107", "is": "the most changed O within 4 Å", "neighbours_(and_how_many_O_each_metal_has)": "Ga at 1.85 Å (4 O), In at 2.09 Å (5 O), In at 2.23 Å (5 O)", "from_the_defect_Å": 2.83, "in_the_perfect_film": "Ga at 1.91 Å (5 O), Zn at 2.11 Å (4 O), In at 2.12 Å (6 O), In at 2.44 Å (6 O)", "moved_from_there_Å": 0.35, "in_the_perfect_film_in_r²SCAN": {"C_Q_MHz": -3.54, "η": 0.47}, "C_Q_MHz": {"r²SCAN": -4.39, "LAK": -4.24, "HSE06": -4.56}, "η": {"r²SCAN": 0.61, "LAK": 0.56, "HSE06": 0.63}}, {"nucleus": "⁷¹Ga of atom 44", "is": "the most changed metal within 4 Å", "neighbours": "O at 1.85, 1.87, 1.89 and 1.95 Å; nearest metal Zn at 3.12 Å", "from_the_defect_Å": 3.78, "in_the_perfect_film": "O at 1.88, 1.91, 1.94, 1.96 and 2.04 Å; nearest metal Zn at 2.88 Å", "moved_from_there_Å": 0.18, "in_the_perfect_film_in_r²SCAN": {"C_Q_MHz": -15.5, "η": 0.11}, "C_Q_MHz": {"r²SCAN": 18.4, "LAK": 18.6, "HSE06": 19.1}, "η": {"r²SCAN": 0.49, "LAK": 0.49, "HSE06": 0.49}}], "other_atoms_within_4_Å": {"columns": "the atom (and its neighbours), its distance from the defect in Å, C_Q in MHz in the perfect film in r²SCAN, the same here in r²SCAN, LAK and HSE06, and η here in r²SCAN", "rows": ["O 118 (In2Ga, was InGa2) 1.87 4.97 4.51 4.24 4.71 0.18", "O 94 (InGa2) 2.13 -3.00 5.33 5.00 5.55 0.46", "In 14 (5 O, was 6 O) 2.22 201 185 182 195 0.61", "Ga 40 (4 O, was 5 O) 2.24 -14.6 7.3 7.3 7.5 0.86", "O 127 (InGaZn, was InGaZn2) 2.39 3.11 5.22 4.91 5.41 0.58", "In 17 (6 O) 2.40 204 -138 -137 -142 0.70", "In 15 (5 O, was 6 O) 2.87 -270 214 212 223 0.52", "O 122 (InGa2) 2.89 7.09 6.57 6.21 6.79 0.35", "O 130 (InGaZn, was In2GaZn) 3.00 3.41 5.08 4.71 5.33 0.30", "O 90 (InGa2) 3.01 5.16 5.20 4.81 5.46 0.54", "O 115 (InZn2) 3.13 -3.14 -3.20 -3.01 -3.38 0.18", "O 151 (In2GaZn) 3.34 -1.64 -2.15 -2.03 -2.25 0.62", "O 106 (In2Ga) 3.43 3.60 4.13 3.80 4.41 0.30", "Zn 65 (4 O) 3.55 17.6 17.3 17.7 17.7 0.72", "Ga 43 (4 O) 3.57 9.4 12.3 12.2 12.6 0.67", "Ga 46 (4 O) 3.70 -4.8 -13.7 -13.7 -14.3 0.65", "Ga 28 (4 O) 3.74 7.2 9.8 9.8 10.3 0.57", "Ga 33 (4 O) 3.75 -9.8 -11.8 -11.7 -12.2 0.59", "O 79 (Ga3) 3.94 6.16 6.79 6.42 6.99 0.25"]}, "run_times": ["r²SCAN ground state, with core levels and field gradients, in VASP, 2 runs (167 to 168 atoms): 541 to 552 s each on 16 vCPUs (AMD EPYC, Intel Xeon).", "LAK ground state, with core levels and field gradients, in VASP (167 atoms): 1,160 s on 16 vCPUs (AMD EPYC).", "HSE06 ground state, with core levels and field gradients, in VASP (167 atoms): 3,453 s on 16 vCPUs (AMD EPYC)."]}